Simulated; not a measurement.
{"formula": "Ca2HfNbN4", "space_group": "P2/m", "property": "electric field gradients and quadrupole couplings", "method": {"name": "r²SCAN", "program": "dft", "known_error": "In our tests on 74 crystals, 83 quadrupole couplings of various elements lay typically 10% from the measured ones, and within 25% four times in five, though small ones can be far off."}, "notes": ["The gradients are for atoms at rest. Vzz is the tensor's principal value of largest size. A coupling is the size of eQVzz/h, for the isotope's tabulated quadrupole moment Q (Stone, IAEA, INDC(NDS)-0833, 2021). A site's number counts its element's sites in the structure's order.", "Spin–orbit coupling is left out, which can move the gradients at and beside Hf. In our tests it moved some heavy elements' by next to nothing, and Bi's in Bi₂Se₃ by over half."], "caution": "Some of these results are doubtful; see the notes after them.", "values": {"sites": {"Ca1": {"Vzz_1e21_V_per_m2": -2.43, "asymmetry": 0.07, "isotope": "43Ca", "quadrupole_coupling_size_MHz": 2.4, "highest_NQR_line_MHz": 0.514}, "Ca2": {"Vzz_1e21_V_per_m2": -2.66, "asymmetry": 0.04, "isotope": "43Ca", "quadrupole_coupling_size_MHz": 2.63, "highest_NQR_line_MHz": 0.563}, "Hf": {"Vzz_1e21_V_per_m2": 4.17, "asymmetry": 0.7, "isotope": "177Hf", "quadrupole_coupling_size_MHz": 340, "highest_NQR_line_MHz": 69.0}, "Nb": {"Vzz_1e21_V_per_m2": 2.11, "asymmetry": 0.85, "Vzz_axis": "along b", "isotope": "93Nb", "quadrupole_coupling_size_MHz": 16.3, "highest_NQR_line_MHz": 2.56}, "N1": {"Vzz_1e21_V_per_m2": 0.37, "asymmetry": 0.27, "isotope": "14N", "quadrupole_coupling_size_MHz": 0.181, "highest_NQR_line_MHz": 0.148}, "N2": {"Vzz_1e21_V_per_m2": -0.53, "asymmetry": 0.79, "isotope": "14N", "quadrupole_coupling_size_MHz": 0.261, "highest_NQR_line_MHz": 0.247}}}, "structure": {"cell": {"a": 5.588, "b": 3.222, "c": 5.857, "beta": 108.44}, "sites": [["Ca", "1a", 0, 0, 0], ["Ca", "1e", 0.5, 0.5, 0], ["Hf", "1f", 0, 0.5, 0.5], ["Nb", "1g", 0.5, 0, 0.5], ["N", "2m", 0.2436, 0, 0.7123], ["N", "2n", 0.2659, 0.5, 0.2863]], "relaxed_in": "r²SCAN", "starting_structure": "a calculated one from the Alexandria database"}, "ground_state": {"method": "r²SCAN", "program": "dft", "energy_above_hull_meV_per_atom": 14, "magnetic_order": "none"}, "notes_on_the_results": {"notes": ["By Löwdin's projections, Nb's d orbitals hold 3.52 electrons, and dxy + dx²−y² − (dxz + dyz)/2 − dz² is +0.06, with z along the axis of Vzz. These counts move charge from anions to cations, so they compare only between sites with like neighbours, and to about 0.03 electron. A positive imbalance makes Vzz more positive, but uneven p orbitals, which aren't counted, often outweigh it.", "At Ca1, Ca2, Hf, N1 and N2, a coarser mesh of k-points may change the gradient by up to a quarter, or by 0.04 × 10²¹ V/m² where it is small.", "Where the asymmetry is near 1, Vzz's sign and axis say little."]}, "run_times": {"this_property": ["r²SCAN single point with electric field gradients, 2 runs (8 atoms): 19 s (1,890 k-points) and 29 s (3,888 k-points) on 16 vCPUs (AMD EPYC).", "r²SCAN single point (8 atoms, 896 k-points): 12 s on 16 vCPUs (AMD EPYC).", "Together these used 16 vCPU-minutes."]}}